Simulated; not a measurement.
{"formula": "AlVO4", "space_group": "I-4", "property": "point defect", "of": {"defect": "Si on Al's site"}, "method": {"name": "HSE06 supercell at one k-point, with the atoms held where r²SCAN left them after a search in PBEsol, and corrected for its size", "program": "VASP 6.6.1, with our DFT code for the band gap and the permittivities, and pydefect 0.10.1 for the correction"}, "notes": ["Charges from +1 to −3 were calculated, in a supercell of 48 atoms whose images lie 11.1 Å apart. There, at one mean-value k-point, away from Γ, VASP relaxed 19 defect structures with PBEsol, and then, with r²SCAN, the best at each charge that the defect held. A relaxation stops, often at its first step in the second functional, once it is predicted to gain under 4 meV more in the first or 8 meV in the second, and that gain is counted. One that runs out of steps may have up to 50 meV left. The size correction (after Kumagai and Oba) uses a static permittivity of 4.4 to 4.5 by axis.", "The remaining notes are on the crystal's structure and ground state.", "In our tests on thirteen oxides of pentavalent V, the gap in r²SCAN was from 13% narrower than the measured one to 30% wider, and more often wider."], "caution": "Some of these results are doubtful; see the notes after them.", "structure": {"cell": {"a": 5.547, "c": 7.937}, "sites": [["Al", "2a", 0, 0, 0], ["V", "2c", 0, 0.5, 0.25], ["O", "8g", 0.0438, 0.2536, 0.1267]], "relaxed_in": "r²SCAN", "starting_structure": "a calculated one from the Open Quantum Materials Database"}, "values": {"stable_charges": null, "transition_levels": null}, "ground_state": {"method": "r²SCAN", "program": "our DFT code", "energy_above_hull_meV_per_atom": 40, "magnetic_order": "none"}, "notes_on_the_results": {"notes": ["VASP then ran HSE06 on four of the defect's structures and on the perfect cell, with the atoms held. Those are the states that were stable in r²SCAN or might become so, and the hybrid hasn't tested any other charge. The valence-band top is the perfect cell's highest level, moved by r²SCAN's step from its k-point to the true top, and the gap of 5.0 eV is HSE06's by our DFT code.", "Its levels in HSE06 aren't settled, since not every run finished soundly.", "Counting from the valence-band top, the study from r²SCAN's energies, in the same gap, has (+1/0) at 3.72 eV; (0/−1) at 4.56 eV. Not all of that study's levels are settled.", "These further numbers aren't settled. HSE06 has only a state at a charge of +1, and so no level.", "The remaining notes are on the crystal's structure and ground state.", "The crystal's relaxation moved far from the starting structure.", "The crystal lies 40 meV per atom above another structure of this formula, one from the Materials Project in space group P-1."], "on_the_method": {"known_error": "Twenty donors' levels were 0.13 eV from measured ones on average, but the eight deeper than 0.1 eV were 0.3 off and the worst 1.2."}}, "run_times": {"this_property": ["Our DFT code, r²SCAN single point (6 atoms, 4×4×4 k-mesh): 5 s on 4 vCPUs (AMD EPYC).", "Our DFT code, HSE06 single point with band energies (6 atoms, 4×4×4 k-mesh, bands at 1 k-point): 13 s on 16 vCPUs (AMD EPYC).", "Our DFT code, r²SCAN single point with band energies (6 atoms, 6×6×6 k-mesh, bands at 4 k-points): 6 s on 4 vCPUs (AMD EPYC).", "Our DFT code, r²SCAN DFPT Γ-point phonons, permittivity and Born charges with their ground state (6 atoms, 4×4×4 k-mesh, further k-points of its own for the field's response): 20 s on 4 vCPUs (AMD EPYC).", "pydefect, finite-size charge corrections, 22 runs: 2 to 3 s each on 4 vCPUs (AMD EPYC), summing to 50 s.", "Its runs, timed or not, include those on the perfect crystal, and the semilocal search for the defect's structures."]}}